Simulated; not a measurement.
{"formula": "Ca6Pd2Al", "space_group": "Immm", "property": "Bader charges", "method": {"name": "r²SCAN, with Bader's analysis of the density", "program": "our DFT code", "known_error": "In our tests on over 100 crystals, our DFT code's and VASP's mean charges of an element differed by 0.01 e in the median, and by about 0.3 e at most, in perchlorates, where our DFT code's match a calculation with all the electrons."}, "notes": ["Sites are numbered by element in the order of the structure's list, and are given only where an element's atoms differ by 0.05 e or more.", "A Bader charge is not an oxidation state: in a salt it's usually smaller, and in an alloy it also counts how the atoms share the space.", "Our own script averages the atoms' charges, and gives any maximum of the density on a bond between two like atoms of a non-metal or metalloid to those atoms.", "Electrons between the atoms, as in an electride, count as an atom's unless the density has a maximum there."], "caution": "The crystal's structure or ground state is in some doubt; see the notes after the results.", "values": {"mean_charges_e": {"Ca": 1.16, "Pd": -2.47, "Al": -2.01}, "charges_of_unlike_sites_e": {"Ca1": 1.16, "Ca2": 1.07, "Ca3": 1.25, "Pd1": -2.63, "Pd2": -2.31, "Al1": -0.96, "Al2": -3.06}, "mean_basin_volumes_Å3": {"Ca": 19.1, "Pd": 46.5, "Al": 54.2}}, "structure": {"cell": {"a": 9.699, "b": 9.711, "c": 11.111}, "sites": [["Ca", "8l", 0, 0.1809, 0.158], ["Ca", "8m", 0.3095, 0, 0.247], ["Ca", "8n", 0.3216, 0.2936, 0], ["Pd", "4e", 0.2228, 0, 0], ["Pd", "4i", 0, 0, 0.3689], ["Al", "2b", 0, 0.5, 0.5], ["Al", "2d", 0.5, 0, 0.5]], "relaxed_in": "r²SCAN", "starting_structure": "a calculated one from the Alexandria database"}, "ground_state": {"method": "r²SCAN", "program": "our DFT code", "energy_above_hull_meV_per_atom": 31, "magnetic_order": "ferromagnetic"}, "notes_on_the_results": {"notes": ["The remaining notes are on the crystal's structure and ground state.", "DFT often gives a metal weak moments that the real one lacks, so this one's may not be real."]}, "run_times": {"this_property": ["Our DFT code, r²SCAN single point with Bader charges, 2 runs (18 atoms, 192 k-points, spin-polarised): 99 s to 1.9 min each on 16 vCPUs (Intel Xeon)."]}}